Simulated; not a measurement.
{"formula": "Sn3TeS8", "space_group": "R-3m", "property": "Seebeck coefficient against doping and temperature", "of": {"carriers": "holes"}, "method": {"name": "Boltzmann equation at a constant relaxation time, on r²SCAN's bands with spin–orbit coupling and without rVV10", "program": "The DFT code and BoltzTraP2 26.3.1", "known_error": "In our tests on 18 doped crystals with gaps under 1 eV in r²SCAN, it missed 76 measured coefficients by 24 μV/K in the median, and nine in ten by under 100."}, "notes": ["BoltzTraP2 interpolated the bands from 499 k-points that symmetry leaves distinct, and misses further points near the edges by about 1 meV.", "The undoped values hang on the gap, and the coefficient above all on the assumption that electrons and holes have the same relaxation time. At 300 K they hold only for a perfect crystal, since a real one's defects can outnumber so few carriers. At 300 K the coefficient can be tens of μV/K off, since the sums count no state over 18 kT from the Fermi level.", "Each mass is that of one parabolic band with as many holes and the same conductivity or Seebeck coefficient. Those are of the holes alone, and count the undoped crystal's own among them.", "The values without an axis are for grains of all orientations side by side.", "While one sign of carrier conducts, the coefficient depends on how the relaxation time changes with energy, and not on its length. The second set of values has scattering in proportion to the density of states, which in doped crystals missed measurements by more, nearly always falling short, and sometimes had the wrong sign.", "The highest power factor is sought among the dopings of 10¹⁷ to 10²¹ per cm³ that give the coefficient the carriers' own sign, and leave the Fermi level within 0.5 eV of the gap.", "Doping only moves the Fermi level in the static crystal's bands, which is crude at 10²¹ per cm³. Phonon drag and polarons are left out, and whether the crystal can be so doped or so heated isn't calculated.", "The remaining notes are on the crystal's structure and ground state.", "Without spin–orbit coupling, a narrow gap in r²SCAN+rVV10 of a compound of Sb, Te, Hg or Tl can be too wide as well as too narrow."], "caution": "Some of these results are doubtful; see the notes after them.", "values": {"net_doping_per_cm3": [1e+18, 1e+19, 1e+20, 1e+21], "seebeck_coefficient_microvolt_per_K": {"300 K": [642, 444, 247, 68], "600 K": [254, 493, 305, 109], "900 K": [-84, 166, 324, 132]}, "seebeck_coefficient_with_scattering_by_density_of_states_microvolt_per_K": {"300 K": [619, 421, 228, 73], "600 K": [-324, 425, 303, 120], "900 K": [-306, -208, 295, 151]}, "seebeck_coefficient_by_axis_microvolt_per_K": {"a": {"300 K": [642, 443, 246, 68], "600 K": [298, 494, 305, 108], "900 K": [-49, 199, 325, 132]}, "c": {"300 K": [645, 447, 252, 76], "600 K": [-5, 486, 312, 112], "900 K": [-237, -24, 317, 132]}}, "conductivity_over_relaxation_time_1e18_per_ohm_m_s": {"300 K": [0.032, 0.32, 3.2, 29], "600 K": [0.056, 0.3, 2.9, 27], "900 K": [0.54, 0.55, 2.8, 25]}, "conductivity_over_relaxation_time_by_axis_1e18_per_ohm_m_s": {"a": {"300 K": [0.043, 0.43, 4.3, 38], "600 K": [0.072, 0.4, 3.9, 36], "900 K": [0.66, 0.7, 3.7, 34]}, "c": {"300 K": [0.0095, 0.095, 0.94, 9.2], "600 K": [0.025, 0.093, 0.91, 8.8], "900 K": [0.31, 0.25, 0.88, 8.2]}}, "undoped_seebeck_coefficient_microvolt_per_K": {"300 K": -271, "600 K": -148, "900 K": -112}, "undoped_seebeck_coefficient_with_scattering_by_density_of_states_microvolt_per_K": {"300 K": -887, "600 K": -457, "900 K": -310}, "undoped_seebeck_coefficient_by_axis_microvolt_per_K": {"a": {"300 K": -183, "600 K": -101, "900 K": -78}, "c": {"300 K": -642, "600 K": -347, "900 K": -254}}, "undoped_conductivity_over_relaxation_time_1e18_per_ohm_m_s": {"300 K": 9.9e-05, "600 K": 0.056, "900 K": 0.56}, "undoped_conductivity_over_relaxation_time_by_axis_1e18_per_ohm_m_s": {"a": {"300 K": 0.00012, "600 K": 0.068, "900 K": 0.67}, "c": {"300 K": 5.6e-05, "600 K": 0.032, "900 K": 0.32}}, "undoped_carriers_of_each_sign_per_cm3": {"300 K": 1000000000000000.0, "600 K": 6.2e+17, "900 K": 6.5e+18}, "fermi_level_below_the_valence_band_top_eV": {"300 K": [-0.13, -0.07, -0.01, 0.1], "600 K": [-0.3, -0.2, -0.07, 0.1], "900 K": [-0.36, -0.31, -0.15, 0.08]}, "conductivity_mass_in_electron_masses": {"300 K": [0.88, 0.88, 0.89, 0.98], "600 K": [0.96, 0.96, 0.96, 1.0], "900 K": [1.0, 1.0, 1.0, 1.1]}, "seebeck_mass_in_electron_masses": {"300 K": [3.2, 3.2, 3.1, 2.3], "600 K": [2.5, 2.5, 2.5, 2.0], "900 K": [2.1, 2.1, 2.0, 1.7]}, "highest_power_factor_over_relaxation_time_1e10_W_per_m_K2_s": {"300 K": 23, "600 K": 40, "900 K": 49}, "doping_at_that_power_factor_per_cm3": {"300 K": 3e+20, "600 K": 4e+20, "900 K": 6e+20}, "seebeck_coefficient_at_that_power_factor_microvolt_per_K": {"300 K": 164, "600 K": 177, "900 K": 182}, "gap_of_these_bands_eV": 0.56}, "structure": {"cell": {"a": 7.395, "c": 18.018}, "sites": [["Sn", "9d", 0.5, 0, 0.5], ["Te", "3b", 0, 0, 0.5], ["S", "6c", 0, 0, 0.2472], ["S", "18h", 0.1612, 0.8388, 0.0838]], "relaxed_in": "r²SCAN+rVV10", "starting_structure": "a calculated one from the Alexandria database"}, "ground_state": {"method": "r²SCAN+rVV10", "program": "dft", "energy_above_hull_meV_per_atom": 34, "magnetic_order": "none"}, "notes_on_the_results": {"notes": ["The undoped crystal's own electrons and holes change the coefficient by 10 μV/K or more up to 10¹⁹ per cm³ at 600 K and up to 10¹⁹ at 900 K, and the second set's often at heavier doping and lower temperature too. Those values, of which some even have their sign reversed, hang on the gap, and on giving electrons and holes the same relaxation time. r²SCAN usually makes a gap too narrow. HSE06 gives these bands a gap of 0.96 eV.", "The bands have a gap of 0.56 eV, against a gap of 0.56 eV without spin–orbit coupling.", "Within 0.3 eV of their top, the valence bands have maxima at a point near k = (0.29, 0.42, 0.5) (4 valleys) and at a point near k = (0.29, 0.42, 0.5) (2 valleys). Here k is in the reciprocal axes of the conventional cell. Valleys with a barrier of under 15 meV between them count as one.", "The remaining notes are on the crystal's structure and ground state.", "The crystal's relaxation began in space group C2/m with 12 atoms in the primitive cell, and ended within 0.03 Å of the higher symmetry of space group R-3m."]}, "run_times": {"this_property": ["r²SCAN single point, 2 runs (12 atoms): 7 s (3×3×3 k-mesh) and 16 s (5×5×5 k-mesh) on 4 vCPUs (AMD EPYC).", "r²SCAN single point with band energies, 2 runs (12 atoms, 72 k-points): 8 s (bands at 50 k-points) and 14 s (bands at 134 k-points) on 16 vCPUs (AMD EPYC).", "r²SCAN+SOC single point with band energies, 3 runs (12 atoms, 4×4×4 k-mesh): from 17 s (bands at 39 k-points) to 76 s (bands at 235 k-points) on 16 vCPUs (AMD EPYC), summing to 2.6 min.", "BoltzTraP2, band interpolation and Boltzmann transport (12 atoms, 8 bands, 499 irreducible k-points): 4 s on 4 vCPUs (AMD EPYC).", "BoltzTraP2, band interpolation and search for valleys (12 atoms, 8 bands, 499 irreducible k-points): 4 s on 4 vCPUs (AMD EPYC).", "Together these used 49 vCPU-minutes."]}}